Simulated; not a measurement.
{"formula": "ScRuZn", "space_group": "I4mm", "property": "orbital make-up of the electronic states", "method": {"name": "r²SCAN, with Löwdin's projections of the states", "program": "our DFT code", "known_error": "In our tests on 61 crystals, our DFT code and VASP agreed within 0.05 eV on a centre and 1 point on a share nine times in ten, but another choice of orbitals often changes a share by 10 to 60% of itself, and typically moves a centre by 0.1 eV, or by 0.3 for an early metal's d and 0.7 for a metal's p."}, "notes": ["Our DFT code projects the states on free atoms' orbitals, made orthogonal by Löwdin's method, and our own script averages over energy, so counts and shares are approximate.", "A shell's centre is the mean energy of the middle 80% of its filled states, over all its element's atoms, and its marks are the means around their 10% and 90% points. Its count includes its share of the bonds, so a formally empty shell has one too.", "In our tests against measurement (in arXiv:1505.05245 and arXiv:2007.11150), r²SCAN put the d states of Zn and Cd 1.6 to 3.2 eV too high.", "Energies are from the Fermi level, and states are counted down to −12 eV, or −17 for Sc 3d and Zn 3d. A shell may have gaps between its marks, so its centre is a mean and needn't be a level. Weight in a distant band can pull a mark far out, and the centre too.", "Densities of states are of both spins, and are converged to about 5%, except beside narrow peaks and in dips. Those at the Fermi level are averaged over about 0.1 eV, so beside a steep edge they take in its tail.", "The rest of the states lies in shells that aren't named, such as most elements' outer s, or in no orbital, as between the atoms. Most metals' empty p shells aren't projected on, so their neighbours' counts and shares take in part of that weight.", "The d shell of Sc is wide enough to take in part of the neighbours' states, so its weight in the filled states and at the Fermi level can be too high."], "structure": {"cell": {"a": 3.277, "c": 8.855}, "sites": [["Sc", "2a", 0, 0, 0], ["Ru", "2a", 0, 0, 0.3343], ["Zn", "2a", 0, 0, 0.6905]], "relaxed_in": "r²SCAN", "starting_structure": "a calculated one from the Alexandria database"}, "values": {"filled_shells": {"Sc 3d": {"electrons_per_atom": 1.9, "centre_eV": -2.06, "lower_mark_eV": -4.7, "upper_mark_eV": -0.5}, "Ru 4d": {"electrons_per_atom": 7.7, "centre_eV": -1.97, "lower_mark_eV": -3.7, "upper_mark_eV": -0.9}, "Zn 3d": {"electrons_per_atom": 9.9, "centre_eV": -7.24, "lower_mark_eV": -7.4, "upper_mark_eV": -7.1}}, "states_at_the_fermi_level_per_eV_per_atom": 0.61, "mean_states_per_eV_per_atom_in_ranges_from_the_fermi_level": {"−1.5 to 0 eV": 0.81, "−0.3 to 0 eV": 0.44, "0 to 0.3 eV": 0.89, "0 to 1.5 eV": 0.58}, "shares_at_the_fermi_level_percent": {"Sc 3d": 37, "Ru 4d": 31, "Zn 3d": 1, "the rest": 32}, "states_at_the_fermi_level_per_eV_per_atom_of_its_element": {"Sc 3d": 0.68, "Ru 4d": 0.56, "Zn 3d": 0.012}}, "ground_state": {"method": "r²SCAN", "program": "our DFT code", "energy_above_hull_meV_per_atom": 65, "magnetic_order": "none"}, "notes_on_the_results": {"notes": ["Within 1.5 eV of the Fermi level the density of states, per eV and atom and averaged over about 0.1 eV, is highest (1.69) at −1.10 eV. It stays above half of that from −2.12 to −0.93 eV, which reaches beyond those 1.5 eV. Within 1.5 eV of the Fermi level it is lowest (0.023) at +0.70 eV."]}, "run_times": {"this_property": ["Our DFT code, r²SCAN single point with density of states (3 atoms, 12×12×12 k-mesh, 21×21×21 k-mesh for the density of states): 64 s on 4 vCPUs (Intel Xeon)."]}}